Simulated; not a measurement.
{"formula": "V2AlB6", "space_group": "P6/mmm", "property": "Bader charges", "method": {"name": "r²SCAN, with Bader's analysis of the density", "program": "our DFT code", "known_error": "In our tests on over 100 crystals, our DFT code's and VASP's mean charges of an element differed by 0.01 e in the median, and by about 0.3 e at most, in perchlorates, where our DFT code's match a calculation with all the electrons."}, "notes": ["A Bader charge is not an oxidation state: in a salt it's usually smaller, and in an alloy it also counts how the atoms share the space.", "Our own script averages the atoms' charges, and gives any maximum of the density on a bond between two like atoms of a non-metal or metalloid to those atoms.", "Electrons between the atoms, as in an electride, count as an atom's unless the density has a maximum there."], "caution": "The crystal's structure or ground state is in some doubt; see the notes after the results.", "structure": {"cell": {"a": 5.157, "c": 3.127}, "sites": [["V", "2c", "1/3", "2/3", 0], ["Al", "1a", 0, 0, 0], ["B", "6k", 0.333, 0, 0.5]], "relaxed_in": "r²SCAN", "starting_structure": "a calculated one from the Alexandria database"}, "values": {"mean_charges_e": {"V": 1.3, "Al": 2.45, "B": -0.84}, "mean_basin_volumes_Å3": {"V": 8.3, "Al": 3.7, "B": 8.6}}, "ground_state": {"method": "r²SCAN", "program": "our DFT code", "energy_above_hull_meV_per_atom": 27, "magnetic_order": "antiferromagnetic"}, "notes_on_the_results": {"notes": ["The remaining notes are on the crystal's structure and ground state.", "Only some starts reach its moments, and DFT often gives such a metal moments that the real one lacks, so this one's may not be real."]}, "run_times": {"this_property": ["Our DFT code, r²SCAN single point with Bader charges (18 atoms, 800 k-points, spin-polarised): 21 s on 16 vCPUs (AMD EPYC)."]}}